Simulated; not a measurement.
{"formula": "Ti5CN4", "space_group": "Immm", "property": "electric field gradients and quadrupole couplings", "method": {"name": "r²SCAN", "program": "dft", "known_error": "In our tests on 74 crystals, 83 quadrupole couplings of various elements lay typically 10% from the measured ones, and within 25% four times in five, though small ones can be far off."}, "notes": ["The gradients are for atoms at rest. Vzz is the tensor's principal value of largest size. A coupling is the size of eQVzz/h, for the isotope's tabulated quadrupole moment Q (Stone, IAEA, INDC(NDS)-0833, 2021). A site's number counts its element's sites in the structure's order."], "caution": "Some of these results are doubtful; see the notes after them.", "values": {"sites": {"Ti1": {"Vzz_1e21_V_per_m2": -4.09, "asymmetry": 0.02, "isotope": "49Ti", "quadrupole_coupling_size_MHz": 24.4, "highest_NQR_line_MHz": 5.23}, "Ti2": {"Vzz_1e21_V_per_m2": 0.42, "asymmetry": 0.02, "isotope": "49Ti", "quadrupole_coupling_size_MHz": 2.48, "highest_NQR_line_MHz": 0.532}, "Ti3": {"Vzz_1e21_V_per_m2": 1.75, "asymmetry": 0.13, "isotope": "49Ti", "quadrupole_coupling_size_MHz": 10.5, "highest_NQR_line_MHz": 2.24}, "C": {"Vzz_1e21_V_per_m2": 0.26, "asymmetry": 0.25}, "N1": {"Vzz_1e21_V_per_m2": -0.06, "asymmetry": 0.21, "Vzz_axis": "along b (towards a neighbouring Ti)", "isotope": "14N", "quadrupole_coupling_size_MHz": 0.029, "highest_NQR_line_MHz": 0.023}, "N2": {"Vzz_1e21_V_per_m2": 0.09, "asymmetry": 0.21, "Vzz_axis": "along a", "isotope": "14N", "quadrupole_coupling_size_MHz": 0.042, "highest_NQR_line_MHz": 0.034}}}, "structure": {"cell": {"a": 3.005, "b": 4.25, "c": 15.032}, "sites": [["Ti", "2a", 0, 0, 0], ["Ti", "4i", 0, 0, 0.1999], ["Ti", "4i", 0, 0, 0.4009], ["C", "2d", 0.5, 0, 0.5], ["N", "4j", 0.5, 0, 0.1008], ["N", "4j", 0.5, 0, 0.2987]], "relaxed_in": "r²SCAN", "starting_structure": "a calculated one from the Alexandria database"}, "ground_state": {"method": "r²SCAN", "program": "dft", "energy_above_hull_meV_per_atom": 7, "magnetic_order": "none"}, "notes_on_the_results": {"notes": ["At N1, a coarser mesh of k-points changes the gradient by 26%.", "At N2, a coarser mesh of k-points changes the gradient by 28%.", "By Löwdin's projections, N1's p orbital along the axis of Vzz holds 1.43 electrons, and the two across it 1.43 each on average; N2's p orbital along the axis of Vzz holds 1.44 electrons, and the two across it 1.44 each on average. These counts move charge from anions to cations, so they compare only between sites with like neighbours, and to about 0.03 electron. In our tests an imbalance of under 0.2 electron followed the gradient poorly.", "At Ti1, Ti2, Ti3 and C, a coarser mesh of k-points may change the gradient by up to a quarter, or by 0.04 × 10²¹ V/m² where it is small."]}, "run_times": {"this_property": ["r²SCAN single point with electric field gradients, 2 runs (10 atoms): 13 s (2,160 k-points) and 20 s (4,480 k-points) on 16 vCPUs (AMD EPYC).", "r²SCAN single point (10 atoms, 960 k-points): 22 s on 4 vCPUs (AMD EPYC).", "Together these used 10 vCPU-minutes."]}}